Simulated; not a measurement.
{"formula": "Rh6Zn5Ga", "space_group": "Cmmm", "property": "electric field gradients and quadrupole couplings", "method": {"name": "r²SCAN", "program": "dft", "known_error": "In our tests on 74 crystals, 83 quadrupole couplings of various elements lay typically 10% from the measured ones, and within 25% four times in five, though small ones can be far off."}, "notes": ["The gradients are for atoms at rest. Vzz is the tensor's principal value of largest size. A coupling is the size of eQVzz/h, for the isotope's tabulated quadrupole moment Q (Stone, IAEA, INDC(NDS)-0833, 2021). A site's number counts its element's sites in the structure's order."], "caution": "Some of these results are doubtful; see the notes after them.", "structure": {"cell": {"a": 4.221, "b": 12.663, "c": 5.976}, "sites": [["Rh", "4k", 0, 0, 0.2536], ["Rh", "8n", 0, 0.335, 0.2506], ["Zn", "2b", 0.5, 0, 0], ["Zn", "4i", 0, 0.1668, 0], ["Zn", "4j", 0, 0.1695, 0.5], ["Ga", "2c", 0.5, 0, 0.5]], "relaxed_in": "r²SCAN", "starting_structure": "a calculated one from the Alexandria database"}, "values": {"sites": {"Rh1": {"Vzz_1e21_V_per_m2": -1.17, "asymmetry": 0.01}, "Rh2": {"Vzz_1e21_V_per_m2": null}, "Zn1": {"Vzz_1e21_V_per_m2": -0.81, "asymmetry": 0.37, "isotope": "67Zn", "quadrupole_coupling_size_MHz": 2.4, "highest_NQR_line_MHz": 0.703}, "Zn2": {"Vzz_1e21_V_per_m2": -0.29, "asymmetry": 0.82, "isotope": "67Zn", "quadrupole_coupling_size_MHz": 0.848, "highest_NQR_line_MHz": 0.231}, "Zn3": {"Vzz_1e21_V_per_m2": -0.28, "asymmetry": 0.64, "isotope": "67Zn", "quadrupole_coupling_size_MHz": 0.836, "highest_NQR_line_MHz": 0.235}, "Ga": {"Vzz_1e21_V_per_m2": 0.25, "asymmetry": 0.73, "Vzz_axis": "along a", "isotope": "69Ga", "quadrupole_coupling_size_MHz": 1.03, "highest_NQR_line_MHz": 0.557}}}, "ground_state": {"method": "r²SCAN", "program": "dft", "energy_above_hull_meV_per_atom": 0, "magnetic_order": "none"}, "notes_on_the_results": {"notes": ["In 10²¹ V/m², Vzz comes out as +0.97 (asymmetry 0.20) at Rh2. That isn't given as a value, since it changes much with the k-points.", "At Ga, a coarser mesh of k-points changes the gradient by 12%.", "By Löwdin's projections, Ga's p orbital along the axis of Vzz holds 0.84 electrons, and the two across it 0.85 each on average. These counts move charge from anions to cations, so they compare only between sites with like neighbours, and to about 0.03 electron. In our tests an imbalance of under 0.2 electron followed the gradient poorly.", "At Rh1, Zn1, Zn2 and Zn3, a coarser mesh of k-points may change the gradient by up to a quarter, or by 0.04 × 10²¹ V/m² where it is small.", "Where the asymmetry is near 1, Vzz's sign and axis say little."]}, "run_times": {"this_property": ["r²SCAN single point with electric field gradients (12 atoms, 1,152 k-points): 17 s on 16 vCPUs (AMD EPYC).", "r²SCAN single point with electric field gradients (12 atoms, 540 k-points): 37 s on 4 vCPUs (AMD EPYC).", "r²SCAN single point (12 atoms, 540 k-points): 54 s on 4 vCPUs (AMD EPYC).", "Together these used 11 vCPU-minutes."]}}